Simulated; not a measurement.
{"formula": "ZnO", "crystal": "ZnO", "space_group": "P6_3mc", "property": "how much a point defect lowers the lattice thermal conductivity", "of": {"defect": "Ni on Zn's site", "site": "2b (0.3333, 0.6667, -0.0003)", "charge": 0, "unpaired_electrons": 2, "masses_amu": {"Ni": 58.7, "Zn": 65.4}, "1e20_per_cm3_as_percent_of_the_atoms": 0.12}, "method": {"programs": "VASP 6.6.1, with our own scripts for the relaxations and force constants", "steps": ["The defect's spin and starting structure were taken from a separate search of ours in VASP, among several structures. By that search's energies in r²SCAN, set against HSE06's band edges, this is its stable charge for Fermi levels from 1.42 to 2.54 eV above the valence-band top, in a gap of 2.54 eV.", "The aim was to relax it in r²SCAN in supercells of 72 and 192 sites, and in HSE06 and PBEsol in 72, and to take its force constants from moving the nearby atoms by ±0.02 Å, for its scattering of phonons. The runs have a cutoff of 420 eV and one k-point, away from Γ, but for r²SCAN's relaxation in the small supercell, which has 3 symmetric ones."], "sites_in_the_supercells": {"small": 72, "large": 192}}, "no_result": "The electrons didn't reach self-consistency in r²SCAN by any of the solvers that were tried.", "structure": {"host": {"cell_in_Å": {"r²SCAN": {"a": 3.241, "c": 5.22}, "HSE06": {"a": 3.255, "c": 5.244}, "PBEsol": {"a": 3.236, "c": 5.225}}, "sites_in_r²SCAN": [["Zn", "2b", 0.3333, 0.6667, -0.0003], ["O", "2b", 0.3333, 0.6667, 0.3793]], "starting_structure": "a measured one from the Crystallography Open Database"}}, "run_times": ["a relaxation in VASP, with no result: 9,032 s on 32 vCPUs (Intel Xeon)."]}